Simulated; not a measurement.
{"formula": "Ag2AuAl", "space_group": "C2/m", "property": "relaxed structure and formation energy", "method": {"name": "r²SCAN", "program": "dft", "known_error": "On alloys and other crystals with few anions or none in our tests, it missed measured formation enthalpies by 0.05 eV per atom and volumes by 1.5% on average. Its competing phases and elements may have used any of our builds. Put on one zero, their energies agreed within 0.13 meV per atom in nine of ten, but about one magnetic run in fifty ended in another state."}, "notes": ["DFT took every step of the relaxation. No distortion of lower symmetry was looked for, except any that an order of spins or orbitals brings, so the crystal may be unstable against one.", "The values with spin–orbit coupling rest on a further run, with no atom moved. All the others leave it out.", "The hull is built from a list of measured and predicted phases of these elements, in the same method. Most of those were relaxed by a learned potential and then loosely by DFT, which in a few left the potential's cell as it was.", "In our tests the cohesive energies of 22 transition metals missed by 0.4 eV per atom on average, and a compound carries its elements' errors in proportion.", "The states at the Fermi level are averaged over about 0.1 eV.", "The formation energy is relative to fcc Ag, fcc Au and fcc Al.", "Our list of phases has no other structure of this formula, so none was compared."], "caution": "Some of these results are doubtful; see the notes after them.", "structure": {"cell": {"a": 9.844, "b": 3.105, "c": 4.588, "beta": 108.6}, "sites": [["Ag", "4i", 0.2362, 0, 0.7385], ["Au", "2a", 0, 0, 0], ["Al", "2d", 0, 0.5, 0.5]], "relaxed_in": "r²SCAN", "before_relaxation": {"source": "a calculated one from the Alexandria database", "space_group": "C2/m", "cell": {"a": 9.89, "b": 3.058, "c": 4.732, "beta": 106.69}, "sites": [["Ag", "4i", 0.2361, 0, 0.7389], ["Au", "2a", 0, 0, 0], ["Al", "2d", 0, 0.5, 0.5]]}}, "values": {"formation_energy_eV_per_atom": -0.138, "energy_above_hull_meV_per_atom": 74, "cohesive_energy_eV_per_atom": 3.33, "band_gap_eV": 0.0, "states_at_fermi_level_per_eV_per_atom": 0.24, "unenhanced_sommerfeld_coefficient_mJ_per_K2_per_mol_of_atoms": 0.57, "density_g_per_cm3": 10.99, "volume_Å3_per_atom": 16.61, "magnetic_order": "none", "formation_energy_with_spin_orbit_eV_per_atom": -0.143, "band_gap_with_spin_orbit_eV": 0.0, "states_at_fermi_level_with_spin_orbit_per_eV_per_atom": 0.25, "dimensions_of_bonding": 3, "is_polar": false, "nearest_neighbours_Å": {"Ag–Al": 2.72, "Au–Al": 2.77}, "neighbours": {"Ag": "3 Al (2 at 2.72 and 1 at 3.12 Å), 6 Ag (2 at 2.77, 2 at 2.80 and 2 at 3.10 Å) and 3 Au (2 at 2.93 and 1 at 2.94 Å)", "Au": "4 Al at 2.77 Å, 6 Ag (4 at 2.93 and 2 at 2.94 Å) and 2 Au at 3.10 Å", "Al": "6 Ag (4 at 2.72 and 2 at 3.12 Å), 4 Au at 2.77 Å and 2 Al at 3.10 Å [distorted cuboctahedron]"}, "lowest_mixture_of_other_formulas": [{"formula": "Ag3Au", "space_group": "Pm-3m", "share_of_atoms": 0.4, "formation_energy_eV_per_atom": -0.059, "structure_is_from": "the Materials Project"}, {"formula": "AuAl2", "space_group": "Fm-3m", "share_of_atoms": 0.375, "formation_energy_eV_per_atom": -0.483, "structure_is_from": "the Materials Project"}, {"formula": "Ag8Au", "space_group": "I4/mmm", "share_of_atoms": 0.225, "formation_energy_eV_per_atom": -0.03, "structure_is_from": "Alexandria"}], "energy_above_that_mixture_meV_per_atom": 74, "lower_form_from_a_second_start": {"space_group": "Immm", "cell": {"a": 3.641, "b": 4.157, "c": 8.772}, "sites": [["Ag", "4i", 0, 0, 0.261], ["Au", "2b", 0, 0.5, 0.5], ["Al", "2d", 0.5, 0, 0.5]]}}, "notes_on_the_results": {"notes": ["Started from a learned potential's guess instead, DFT relaxes the crystal into another form, with space group Immm and 16.59 Å³ per atom, which is 6 meV per atom lower, and which the energy above the hull doesn't count.", "Neighbours in that form: Ag has 4 Ag at 2.77 Å, 4 Al (2 at 2.78 and 2 at 3.09 Å) and 4 Au (2 at 2.93 and 2 at 2.95 Å) [cuboctahedron]. Au has 4 Al at 2.76 Å and 8 Ag (4 at 2.93 and 4 at 2.95 Å) [cuboctahedron]. Al has 4 Au at 2.76 Å and 8 Ag (4 at 2.78 and 4 at 3.09 Å) [cuboctahedron]. The shortest Au–Au distance is 3.64 Å and Al–Al 3.64 Å.", "The other values and the later notes are of the crystal, and not of that form.", "No lower state came from starting with parallel spins."]}, "run_times": {"relaxation_and_ground_state": ["The learned potential PET-MAD, first guess at the structure, which DFT may not use (4 atoms): 13 s on 4 vCPUs (AMD EPYC).", "r²SCAN single point, 8 runs (4 atoms): from 9 s (480 k-points, light settings) to 15 s (512 k-points, spin-polarised, light settings) on 4 vCPUs (Intel Xeon), summing to 95 s.", "r²SCAN relaxation, 5 runs (4 atoms): from 9 s (600 k-points, 6 steps) to 33 s (3,456 k-points, 6 steps) on 16 vCPUs (Intel Xeon), summing to 95 s.", "r²SCAN relaxation (4 atoms, 225 k-points, 5 steps): 17 s on 4 vCPUs (Intel Xeon).", "r²SCAN single point with band energies (4 atoms, 720 k-points, bands at 924 k-points): 13 s on 16 vCPUs (Intel Xeon).", "r²SCAN single point with density of states (4 atoms, 2,340 k-points): 14 s on 16 vCPUs (Intel Xeon).", "r²SCAN+SOC single point with density of states (4 atoms, 2,340 k-points): 35 s on 16 vCPUs (Intel Xeon).", "Together these used 50 vCPU-minutes."]}}